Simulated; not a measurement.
{"formula": "CsBaUSe4", "space_group": "Cmcm", "property": "magnetic ground state among collinear orders", "method": {"name": "r²SCAN+rVV10", "program": "dft", "known_error": "On compounds of Ce, Yb and the actinides in our tests, it told rightly whether a magnet has a net moment or is an antiferromagnet in 29 of 41, and gave moments to 30 of 43 that have no magnetic order. Its competing phases and elements may have used any of our builds. Put on one zero, their energies agreed within 0.13 meV per atom in nine of ten, but about one magnetic run in fifty ended in another state."}, "notes": ["The moments are spins alone, and a site's is that within a sphere whose radius is about 0.4 of its atom's shortest bond.", "A label such as Se1 counts that element's sites, in the structure's order.", "The values with spin–orbit coupling rest on a further run, with no atom moved and the spins started along c. All the others leave it out. A small change in an actinide's spin doesn't show that the coupling matters little.", "A partly filled 5f shell has several states in r²SCAN, and a calculation can end in one that is up to 0.1 eV per atom above the lowest, with another gap and another ranking of the magnetic orders.", "The moments on uranium are the spins alone, without the orbital moment, which opposes the spin and is usually as large or larger. The real moments on uranium, and their order, may be quite different, or they may vanish.", "r²SCAN puts the filled 5f levels of uranium too high and the empty ones too low, so the real gap may be much wider than r²SCAN's.", "With spin–orbit coupling a gap in r²SCAN+rVV10 is usually too narrow, so it needn't be nearer the real one than the gap without."], "caution": "Some of these results are doubtful; see the notes after them.", "structure": {"cell": {"a": 7.647, "b": 16.843, "c": 7.695}, "sites": [["Cs", "4c", 0, 0.102, 0.25], ["Ba", "4c", 0, 0.3862, 0.25], ["U", "4c", 0, 0.7446, 0.25], ["Se", "4c", 0, 0.5825, 0.25], ["Se", "4c", 0, 0.9014, 0.25], ["Se", "8d", 0.25, 0.25, 0]], "relaxed_in": "r²SCAN+rVV10", "starting_structure": "a calculated one from the Alexandria database"}, "values": {"magnetic_order": "antiferromagnetic", "kind_of_order_is_decided_in_this_method": true, "net_moment_μB_per_formula_unit": 0.0, "site_moments_μB": {"U": [1.29, -1.29], "Se1": [0.05, -0.05], "Se2": [0.08, -0.08]}, "with_spin_orbit": {"sizes_of_spin_moments_μB": {"U": 1.17}}, "without_it_on_the_same_k_points": {"sizes_of_spin_moments_μB": {"U": 1.29}}, "list_of_orders": [{"order": "spins opposed in all of the U–U pairs at 5.43 Å and none at 9.09 Å", "energy_meV_per_magnetic_atom": -18.9}, {"order": "the ground state's order (spins opposed in all of the U–U pairs at 5.43 Å and all at 9.09 Å)", "energy_meV_per_magnetic_atom": -18.9}, {"order": "spins opposed in half of the U–U pairs at 5.43 Å and all at 9.09 Å", "energy_meV_per_magnetic_atom": -11.0}, {"order": "spins opposed in half of the U–U pairs at 5.43 Å and none at 9.09 Å", "energy_meV_per_magnetic_atom": -11.0}, {"order": "parallel spins", "energy_meV_per_magnetic_atom": 0}]}, "ground_state": {"method": "r²SCAN+rVV10", "program": "dft", "energy_above_hull_meV_per_atom": 40}, "notes_on_the_results": {"notes": ["By their coarse meshes of k-points, the list's energies can be several meV off.", "Spins are opposed in all of the U–U pairs at 5.43 Å and in none at 7.65 Å. The spins form alternating (001) layers, 3.8 Å apart. The pairs that Se bridges at over 140° are U–Se–U at 5.43 Å (180°), all opposed.", "This is the lowest state found from eight collinear starts. The list's distances and energies, per U, are from rougher runs with fewer k-points, on the structure relaxed from parallel spins. With the full k-points, and relaxed only where that promised a gain, this state lies 18.1 meV per U below parallel spins. Relaxing this order promised next to no gain, so its structure is the one to which the parallel start relaxed. The list leaves out further states, from −10.0 up."]}}